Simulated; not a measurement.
{"fragment": "Mo(NH)Cl4", "formula": "MoHNCl4", "face": "β-Mo₂N(001)", "about": "Part of a network of reactions for the thermal atomic layer deposition of Mo2N on itself. The slab was cut from the crystal at rev-vdW-DF2's lattice (a = 4.244, c = 7.987 Å), and is 10.3 Å thick, with its lowest 67% of atoms held and Mo and N outermost. In rev-vdW-DF2 it had the lowest surface energy of 12 endings with the film's own formula, of 8 low-index faces that aren't polar, each in its smallest cell. In rev-vdW-DF2's tests of this slab with Cl, CO and an adatom, a finer k-mesh than the energies' moved an energy of adsorption by up to 0.03 eV (1.3%), a wider cell (where the site was the same) by 0.01 eV (0.4%), and more held layers by 0.01 eV (0.6%), where the percentages are of those energies' mean size. In rev-vdW-DF2 3.5% of the bulk crystal's phonon modes are imaginary, down to 125i cm⁻¹, so it may distort, though this slab didn't. By that functional's static energies this ending would take up more N wherever the film is stable, so a lone fragment here binds to a face that would probably be partly covered. Vibrations are taken on a rigid slab, so by the reduced mass the stretch of a bond to one of its N, other than H's, can be a quarter or more too low. The film is taken to be this form of the crystal, though it may grow in another, or be amorphous.", "method": "Plane-wave PAW DFT. rev-vdW-DF2 made the structures and vibrations, from starts that learned potentials proposed, and r²SCAN+rVV10, optB88-vdW and RPBE are single points on those structures. optB88-vdW is close kin to rev-vdW-DF2, so their agreement shows little, and RPBE has no dispersion, so it binds large fragments too weakly. A star marks what is adsorbed. Each fragment is alone in its cell on a clean face, where a film that grows is crowded and rough. Energies are electronic, with no zero-point energy unless they say so. The slab is Mo72N36, with its lowest 72 atoms held, in a cell of 1.08 nm² by 27.5 Å, with a dipole correction. Its k-mesh is 2×2 shifted for structures and 3×3 shifted for energies, which are extrapolated from a Gaussian smearing of 0.2 eV. Each energy had a search for lower electronic states. rev-vdW-DF2's also tested for a magnet, and the other methods have spin only where it found one. Free molecules and solids were relaxed in rev-vdW-DF2 too, in cells and meshes of their own, and each method has one cutoff for them and the slab. Atoms count as bonded within 1.22 times the sum of their covalent radii plus 0.1 Å, and hollows of different stacking aren't told apart. Wavenumbers are with the slab held still, so by the reduced mass the stretch of a bond to one of its atoms is too low, by up to about half where that atom is much the lighter.", "search": "The learned potential PET-MAD relaxed 112 starts, which were made by docking it at random sites. It then tried 96 changes to the lowest. Another learned potential relaxed 144 more starts. DFT relaxed 3 of the proposed structures.", "known_errors": ["Against 9 binding energies of H, O and small molecules on Ru, Rh and Ir, derived from measurements, the mean absolute error was 0.33 eV (29% of the mean size) in rev-vdW-DF2, 0.49 (43%) in r²SCAN+rVV10, 0.33 (29%) in optB88-vdW and 0.29 (25%) in RPBE. In rev-vdW-DF2, all of them were too strong. RPBE's error is mostly that of NH₃ and two alkanes, which it binds too weakly or not at all. In rev-vdW-DF2, 7 differences between them of over 0.2 eV (0.61 on average) were 25% off, and 100% had the right sign. So rev-vdW-DF2 missed our pass mark (0.2 eV and 25%, with differences under 50% off and 85% right in sign). Trends between faces are barely tested. No measured case had a halogen, a precursor or a large ligand, or was on Mo or a compound.", "In all 26 whole reactions that were checked against tabulated enthalpies (of metal halides, carbonyls and RuO₄), all four methods put the way from the gaseous precursor to the film too far uphill, by a mean 1.6 to 1.9 eV a molecule (47% to 57% of the mean size). Their spread doesn't show this error, and how it's shared among the steps is unknown.", "A random 75 early fragments were searched again, about three times as hard and from another seed. In rev-vdW-DF2 that found a state over 0.1 eV lower (3% of a mean formation energy) in 6 of them, by at most 0.8 eV. The larger ones among them had had about 50 to 65 starts on PET-MAD, where later ones have 112."], "first_starts_that_became_something_else_on_PET-MAD": {"Mo(NH)Cl2* + 2 Cl*": 46, "Mo(NH)Cl3* + Cl*": 28, "MoNCl4* + H*": 2, "Mo(NH)Cl* + 3 Cl*": 1}, "formation_energy_eV": {"reaction": "Mo(solid) + 4 HCl(g) + NH3(g) → Mo(NH)Cl4* + 3 H2(g)", "rev-vdW-DF2": -6.72, "r²SCAN+rVV10": -7.25, "optB88-vdW": -7.05, "RPBE": -4.54, "range": "2.71 eV, 42% of their mean size (0.53 eV without RPBE)", "signs": "agree"}, "in_rev-vdW-DF2": {"bonded": "Mo to 4 Mo; Cl to 1 Mo (×3); N to 1 Mo", "bonds_to_the_slab_Å": {"Mo1–Mo(s)": [2.87, 2.93, 2.93, 3.06], "Cl2–Mo(s)": [2.42], "Cl4–Mo(s)": [2.44], "Cl5–Mo(s)": [2.42], "N6–Mo(s)": [2.01]}, "own_bonds_Å": {"Mo1–Cl2": 2.46, "Mo1–Cl3": 2.39, "Mo1–Cl4": 2.56, "Mo1–Cl5": 2.46, "Mo1–N6": 1.87, "N6–H7": 1.03}, "bader_charge_e": -1.41, "bader_charges_e": {"Mo1": 1.42, "Cl2": -0.53, "Cl3": -0.53, "Cl4": -0.56, "Cl5": -0.52, "N6": -1.08, "H7": 0.4}, "work_function_eV": {"clean": 4.15, "with_it": 5.4}, "d_band_centre_of_the_bonded_atoms_when_clean_eV": -0.3, "largest_move_of_a_slab_atom_Å": 0.14, "wavenumbers_cm-1": "66 70 104 114 139 145 149 162 192 227 236 252 271 283 296 329 511 577 708 820 3363", "poses_and_their_eV_above_it_on_the_structures_mesh": [["Mo to 4 Mo; Cl to 1 Mo (×3); N to 1 Mo", 0.0], ["Mo to 4 Mo; Cl to 1 Mo (×3); N to 1 Mo", 0.15]], "structure_Å": "Mo1 0.00 0.00 1.87; Cl2 1.61 -1.83 2.18; Cl3 0.14 0.14 4.25; Cl4 -1.80 -1.79 2.18; Cl5 -1.82 1.62 2.19; N6 1.32 1.31 1.78; H7 1.81 1.80 2.54; Mo(s) 1.39 1.38 -0.22; Mo(s) -1.57 -1.56 -0.23; Mo(s) 1.35 -1.56 -0.21; Mo(s) -1.55 1.35 -0.21"}, "doubts": ["Some of these results are doubtful; see the notes after them."], "notes_on_the_results": {"doubts": ["In DFT 1 of its 3 starts didn't stay whole, and the lowest of those became Mo(NH)Cl2* + 2 Cl*, so this minimum may be a high and short-lived one, whose energy is no guide to how strongly the face binds it."]}, "run_times": ["a search for a fragment's poses with the learned potential PET-MAD (115 atoms): 762 s on 16 vCPUs (AMD EPYC).", "relaxations with a learned potential, and not DFT (115 atoms): 31 s on one shared H100.", "rev-vdW-DF2 relaxation of a slab, 4 runs (108 to 115 atoms): 56 to 380 s each on 16 vCPUs (AMD EPYC, Intel Xeon).", "rev-vdW-DF2 single point on a slab, with a search for lower electronic states, 3 runs (108 to 115 atoms): 31 to 1,487 s each on 16 vCPUs (AMD EPYC, Intel Xeon).", "r²SCAN+rVV10 single point on a slab, with a search for lower electronic states, 2 runs (108 to 115 atoms): 227 to 732 s each on 16 vCPUs (AMD EPYC, Intel Xeon).", "optB88-vdW single point on a slab, with a search for lower electronic states, 2 runs (108 to 115 atoms): 95 to 97 s each on 16 vCPUs (AMD EPYC, Intel Xeon).", "RPBE single point on a slab, with a search for lower electronic states, 2 runs (108 to 115 atoms): 83 to 122 s each on 16 vCPUs (AMD EPYC, Intel Xeon).", "rev-vdW-DF2 force constants of an adsorbate by finite differences in the DFT code, 2 runs (115 atoms): 570 to 998 s each on 16 vCPUs (AMD EPYC, Intel Xeon)."]}